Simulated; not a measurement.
{"formula": "Ca2CuIrO6", "space_group": "C2/m", "property": "band gap", "method": {"name": "HSE06, without phonons or spin–orbit coupling", "program": "dft", "known_error": "In our tests on 44 magnetic insulators of 3d metals, HSE06 missed the measured gap, mostly an edge of absorption, by 0.7 eV on average, and was usually too wide."}, "notes": ["Whether the gap is direct is judged in the zone of the magnetic cell, which is twice as large as the crystal's primitive cell and folds its bands.", "HSE06 with spin–orbit coupling isn't set up here for magnets.", "Spin–orbit coupling, which is left out, may change this gap.", "The remaining notes are on the crystal's structure and ground state.", "The ground state's two gaps alone don't show whether spin–orbit coupling has inverted the bands.", "The magnetic orders were compared without spin–orbit coupling, which is strong on Ir, and can change which is lowest.", "r²SCAN can choose the wrong magnetic order, or give one to a crystal that really has none."], "caution": "Some of these results are doubtful; see the notes after them.", "values": {"band_gap_eV": 1.44, "gap_type": "indirect, but nearly direct", "least_direct_gap_eV": 1.45, "band_gap_with_spin_orbit_eV": null}, "structure": {"cell": {"a": 9.865, "b": 5.282, "c": 5.226, "beta": 119.54}, "sites": [["Ca", "4i", 0.244, 0, 0.716], ["Cu", "2a", 0, 0, 0], ["Ir", "2d", 0, 0.5, 0.5], ["O", "4i", 0.2901, 0, 0.1849], ["O", "8j", 0.0648, 0.247, 0.3127]], "relaxed_in": "r²SCAN", "starting_structure": "a calculated one from the Alexandria database"}, "ground_state": {"method": "r²SCAN", "program": "dft", "energy_above_hull_meV_per_atom": 53, "band_gap_eV": 0.21, "band_gap_with_spin_orbit_eV": 0.13, "magnetic_order": "antiferromagnetic"}, "notes_on_the_results": {"notes": ["HSE06 can hold up moments and open a false gap in a compound of a 4d or 5d metal that is really a metal, as many ruthenates and molybdates are.", "The remaining notes are on the crystal's structure and ground state.", "Another structure of this formula, one from the Materials Project in space group P2_1/c, lies 25 meV per atom below the crystal."]}, "run_times": {"this_property": ["HSE06 single point with band energies (20 atoms, 36 k-points, bands at 7 k-points, spin-polarised): 43 s on 16 vCPUs (AMD EPYC)."]}}